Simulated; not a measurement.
{"series": "Exchange of Me in SiHMe(OEt)2 with a co-reactant, in the gas", "what_changes": "the co-reactant", "about": "These values are gathered from the members' own records, and the series may have further members that aren't given here. A pair of members is compared in the methods that have both. The methods disagree on it if two put it in opposite orders, each by more than any stated margin, and it's otherwise too close to tell if one is within that margin. Signs are counted likewise. A percentage is null where the mean size is within the margin. Agreement between methods doesn't show that they're right.", "quantities": [{"quantity": "the reaction's enthalpy at 298 K, in kJ/mol", "methods_and_checks": ["Single points, in Gaussian bases, on PBE0-D3(BJ) structures, with shared vibrational and spin–orbit terms. CCSD(T) is in a triple-zeta basis, with MP2's correction to quadruple zeta. A member may never have been made. The check that follows covers only the members that are marked as within it. On 30 measured exchange enthalpies (nearly all the mean, per ligand, of replacing all of a centre's halides, methyls or hydrides with HF or water), ωB97M-V is off by a mean of 5 kJ/mol (11%), and passes the marks that were set beforehand."], "members": [{"member": "HF, which leaves F on the centre and gives H–Me", "note": "It's within the check.", "ωB97M-V": -152.6, "PBE0-D3(BJ)": -144.1, "r²SCAN-D4": -158.2, "ωB97M(2)": -153.4, "CCSD(T)": -155.2}, {"member": "NH3, which leaves NH2 on the centre and gives H–Me", "note": "It's within the check.", "ωB97M-V": -66.7, "PBE0-D3(BJ)": -63.0, "r²SCAN-D4": -68.3, "ωB97M(2)": -67.4, "CCSD(T)": -68.5}, {"member": "H2O, which leaves OH on the centre and gives H–Me", "note": "It's within the check.", "ωB97M-V": -110.9, "PBE0-D3(BJ)": -104.6, "r²SCAN-D4": -114.8, "ωB97M(2)": -111.8, "CCSD(T)": -113.7}], "agreement": {"margin": 4.0, "all methods": {"on_each_member's_sign": {"agree": 3, "disagree": 0}, "on_each_pair's_order": {"agree": 3, "disagree": 0}}, "PBE0-D3(BJ) against ωB97M-V": {"on_each_member's_sign": {"agree": 3, "disagree": 0}, "on_each_pair's_order": {"agree": 3, "disagree": 0}, "mean_difference": 6.17, "mean_absolute_difference_as_percent_of_the_mean_size": 5.6, "mean_absolute_difference_in_changes_between_members_as_percent_of_their_mean_size": 5.6}, "r²SCAN-D4 against ωB97M-V": {"on_each_member's_sign": {"agree": 3, "disagree": 0}, "on_each_pair's_order": {"agree": 3, "disagree": 0}, "mean_difference": -3.7, "mean_absolute_difference_as_percent_of_the_mean_size": 3.4, "mean_absolute_difference_in_changes_between_members_as_percent_of_their_mean_size": 4.7}, "ωB97M(2) against ωB97M-V": {"on_each_member's_sign": {"agree": 3, "disagree": 0}, "on_each_pair's_order": {"agree": 3, "disagree": 0}, "mean_difference": -0.8, "mean_absolute_difference_as_percent_of_the_mean_size": 0.7, "mean_absolute_difference_in_changes_between_members_as_percent_of_their_mean_size": 0.2}, "CCSD(T) against ωB97M-V": {"on_each_member's_sign": {"agree": 3, "disagree": 0}, "on_each_pair's_order": {"agree": 3, "disagree": 0}, "mean_difference": -2.4, "mean_absolute_difference_as_percent_of_the_mean_size": 2.2, "mean_absolute_difference_in_changes_between_members_as_percent_of_their_mean_size": 1.2}}}, {"quantity": "the saddle point's enthalpy over the separate reactants at 298 K, in kJ/mol", "methods_and_checks": ["Single points, in Gaussian bases, on PBE0-D3(BJ) structures, with shared vibrational and spin–orbit terms. CCSD(T) is in a triple-zeta basis, with MP2's correction to quadruple zeta. A member may never have been made. The check that follows covers only the members that are marked as within it. A check on 9 measured activation energies (of β-hydride elimination from alkyls of B, Al and Ga, and of the decay of SiH4, Si2H6 and GeH4) missed its marks, as only 5 gave a saddle in PBE0. With ωB97M-V added for such saddles, 9 of the same cases give one, and ωB97M-V is off by a mean of 10 kJ/mol (6.3%), and most on Si2H6, whose saddle lies under its products. Its changes between like molecules are 83% off, and too few are clear for a verdict. Any complex of the two reactants isn't calculated here. Where a Lewis acid meets a base such as NH3 or H2O, the barrier from their complex can be higher by 100 kJ/mol or more."], "members": [{"member": "HF, which leaves F on the centre and gives H–Me", "ωB97M-V": 125.2, "PBE0-D3(BJ)": 120.9, "r²SCAN-D4": 108.1, "ωB97M(2)": 134.0, "CCSD(T)": 138.7}, {"member": "NH3, which leaves NH2 on the centre and gives H–Me", "ωB97M-V": 195.7, "PBE0-D3(BJ)": 181.1, "r²SCAN-D4": 178.2, "ωB97M(2)": 201.1, "CCSD(T)": 201.6}, {"member": "H2O, which leaves OH on the centre and gives H–Me", "ωB97M-V": 162.6, "PBE0-D3(BJ)": 153.7, "r²SCAN-D4": 144.9, "ωB97M(2)": 169.6, "CCSD(T)": 171.2}], "agreement": {"margin": 4.0, "all methods": {"on_each_member's_sign": {"agree": 3, "disagree": 0}, "on_each_pair's_order": {"agree": 3, "disagree": 0}}, "PBE0-D3(BJ) against ωB97M-V": {"on_each_member's_sign": {"agree": 3, "disagree": 0}, "on_each_pair's_order": {"agree": 3, "disagree": 0}, "mean_difference": -9.27, "mean_absolute_difference_as_percent_of_the_mean_size": 5.7, "mean_absolute_difference_in_changes_between_members_as_percent_of_their_mean_size": 14.6}, "r²SCAN-D4 against ωB97M-V": {"on_each_member's_sign": {"agree": 3, "disagree": 0}, "on_each_pair's_order": {"agree": 3, "disagree": 0}, "mean_difference": -17.4, "mean_absolute_difference_as_percent_of_the_mean_size": 10.8, "mean_absolute_difference_in_changes_between_members_as_percent_of_their_mean_size": 0.9}, "ωB97M(2) against ωB97M-V": {"on_each_member's_sign": {"agree": 3, "disagree": 0}, "on_each_pair's_order": {"agree": 3, "disagree": 0}, "mean_difference": 7.07, "mean_absolute_difference_as_percent_of_the_mean_size": 4.4, "mean_absolute_difference_in_changes_between_members_as_percent_of_their_mean_size": 4.8}, "CCSD(T) against ωB97M-V": {"on_each_member's_sign": {"agree": 3, "disagree": 0}, "on_each_pair's_order": {"agree": 3, "disagree": 0}, "mean_difference": 9.33, "mean_absolute_difference_as_percent_of_the_mean_size": 5.8, "mean_absolute_difference_in_changes_between_members_as_percent_of_their_mean_size": 10.8}}}]}